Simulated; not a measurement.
{"series": "recombinative desorption, as the strain changes (reaction: H* + H* → H₂(g); crystal: Ge; face: (001)-2×1; cover of the other sites: none; at the two atoms of one dimer (Ge–H and Ge–H))", "what_changes": "the strain", "about": "These values are gathered from the members' own records, and the series may have further members that aren't given here. A pair of members is compared in the methods that have both. The methods disagree on it if two put it in opposite orders, each by more than any stated margin, and it's otherwise too close to tell if one is within that margin. Signs are counted likewise. A percentage is null where the mean size is within the margin. Agreement between methods doesn't show that they're right.", "quantities": [{"quantity": "the barrier from the lowest earlier minimum on the surface to the saddle, in eV", "methods_and_checks": ["Plane-wave PAW DFT on slabs in the DFT code, with no zero-point terms. A learned potential proposed the structures, r²SCAN+rVV10 converged them, and any other method is a single point on those. This sort of step missed our check against measurements. Against 6 measured barriers to the desorption of H₂ from Si, Ge and diamond, and of HCl and HBr from Ge, with zero-point terms added and the lowest of our mechanisms for each, r²SCAN+rVV10 was off by 0.33 eV on average (15% of their mean size), and too high in 4. On the same structures the error was 0.34 eV (15%) in HSE06-D3(BJ), 0.43 eV (19%) in rev-vdW-DF2, 0.49 eV (21%) in RPBE. Of 8 differences over 0.3 eV between those cases, r²SCAN+rVV10 had the right sign in 8, and was off by 0.63 eV (39%) on average. Most of the references rest on desorption peaks with an assumed prefactor, and are uncertain by about 15%. The largest misses, on diamond, are each for one mechanism. RPBE has no dispersion term, so can put a state that dispersion binds, as it does a large adsorbed molecule, far too high. The methods' agreement is therefore also counted without it."], "members": [{"member": "strained by −3.0% in its plane", "note": "Its own record lists a doubt.", "r²SCAN+rVV10": 1.97, "HSE06-D3(BJ)": 1.97, "rev-vdW-DF2": 1.69, "RPBE": 1.73}, {"member": "strained by −1.5% in its plane", "note": "Its own record lists a doubt.", "r²SCAN+rVV10": 1.97, "HSE06-D3(BJ)": 1.98, "rev-vdW-DF2": 1.7, "RPBE": 1.74}, {"member": "none", "note": "Its own record lists a doubt.", "r²SCAN+rVV10": 1.97, "HSE06-D3(BJ)": 1.98, "rev-vdW-DF2": 1.7, "RPBE": 1.74}, {"member": "strained by +1.5% in its plane", "r²SCAN+rVV10": 1.95, "HSE06-D3(BJ)": 2.01, "rev-vdW-DF2": 1.69, "RPBE": 1.76}], "agreement": {"margin": 0.03, "all methods but RPBE": {"on_each_member's_sign": {"agree": 4, "disagree": 0}, "on_each_pair's_order": {"agree": 0, "disagree": 0, "too_close_to_tell": 6}}, "all methods": {"on_each_member's_sign": {"agree": 4, "disagree": 0}, "on_each_pair's_order": {"agree": 0, "disagree": 0, "too_close_to_tell": 6}}, "HSE06-D3(BJ) against r²SCAN+rVV10": {"on_each_member's_sign": {"agree": 4, "disagree": 0}, "on_each_pair's_order": {"agree": 0, "disagree": 0, "too_close_to_tell": 6}, "mean_difference": 0.02, "mean_absolute_difference_as_percent_of_the_mean_size": 1.0, "mean_absolute_difference_in_changes_between_members_as_percent_of_their_mean_size": null}, "rev-vdW-DF2 against r²SCAN+rVV10": {"on_each_member's_sign": {"agree": 4, "disagree": 0}, "on_each_pair's_order": {"agree": 0, "disagree": 0, "too_close_to_tell": 6}, "mean_difference": -0.27, "mean_absolute_difference_as_percent_of_the_mean_size": 13.7, "mean_absolute_difference_in_changes_between_members_as_percent_of_their_mean_size": null}, "RPBE against r²SCAN+rVV10": {"on_each_member's_sign": {"agree": 4, "disagree": 0}, "on_each_pair's_order": {"agree": 0, "disagree": 0, "too_close_to_tell": 6}, "mean_difference": -0.222, "mean_absolute_difference_as_percent_of_the_mean_size": 11.3, "mean_absolute_difference_in_changes_between_members_as_percent_of_their_mean_size": null}}}, {"quantity": "the largest rise on the whole way from the reactants to the products, any desorption included, in eV", "methods_and_checks": ["Plane-wave PAW DFT on slabs in the DFT code, with no zero-point terms. A learned potential proposed the structures, r²SCAN+rVV10 converged them, and any other method is a single point on those. This sort of step missed our check against measurements. Against 6 measured barriers to the desorption of H₂ from Si, Ge and diamond, and of HCl and HBr from Ge, with zero-point terms added and the lowest of our mechanisms for each, r²SCAN+rVV10 was off by 0.33 eV on average (15% of their mean size), and too high in 4. On the same structures the error was 0.34 eV (15%) in HSE06-D3(BJ), 0.43 eV (19%) in rev-vdW-DF2, 0.49 eV (21%) in RPBE. Of 8 differences over 0.3 eV between those cases, r²SCAN+rVV10 had the right sign in 8, and was off by 0.63 eV (39%) on average. Most of the references rest on desorption peaks with an assumed prefactor, and are uncertain by about 15%. The largest misses, on diamond, are each for one mechanism. RPBE has no dispersion term, so can put a state that dispersion binds, as it does a large adsorbed molecule, far too high. The methods' agreement is therefore also counted without it."], "members": [{"member": "strained by −3.0% in its plane", "note": "Its own record lists a doubt.", "r²SCAN+rVV10": 1.97, "HSE06-D3(BJ)": 1.97, "rev-vdW-DF2": 1.69, "RPBE": 1.73}, {"member": "strained by −1.5% in its plane", "note": "Its own record lists a doubt.", "r²SCAN+rVV10": 1.97, "HSE06-D3(BJ)": 1.98, "rev-vdW-DF2": 1.7, "RPBE": 1.74}, {"member": "none", "note": "Its own record lists a doubt.", "r²SCAN+rVV10": 1.97, "HSE06-D3(BJ)": 1.98, "rev-vdW-DF2": 1.7, "RPBE": 1.74}, {"member": "strained by +1.5% in its plane", "r²SCAN+rVV10": 1.95, "HSE06-D3(BJ)": 2.01, "rev-vdW-DF2": 1.69, "RPBE": 1.76}], "agreement": {"margin": 0.03, "all methods but RPBE": {"on_each_member's_sign": {"agree": 4, "disagree": 0}, "on_each_pair's_order": {"agree": 0, "disagree": 0, "too_close_to_tell": 6}}, "all methods": {"on_each_member's_sign": {"agree": 4, "disagree": 0}, "on_each_pair's_order": {"agree": 0, "disagree": 0, "too_close_to_tell": 6}}, "HSE06-D3(BJ) against r²SCAN+rVV10": {"on_each_member's_sign": {"agree": 4, "disagree": 0}, "on_each_pair's_order": {"agree": 0, "disagree": 0, "too_close_to_tell": 6}, "mean_difference": 0.02, "mean_absolute_difference_as_percent_of_the_mean_size": 1.0, "mean_absolute_difference_in_changes_between_members_as_percent_of_their_mean_size": null}, "rev-vdW-DF2 against r²SCAN+rVV10": {"on_each_member's_sign": {"agree": 4, "disagree": 0}, "on_each_pair's_order": {"agree": 0, "disagree": 0, "too_close_to_tell": 6}, "mean_difference": -0.27, "mean_absolute_difference_as_percent_of_the_mean_size": 13.7, "mean_absolute_difference_in_changes_between_members_as_percent_of_their_mean_size": null}, "RPBE against r²SCAN+rVV10": {"on_each_member's_sign": {"agree": 4, "disagree": 0}, "on_each_pair's_order": {"agree": 0, "disagree": 0, "too_close_to_tell": 6}, "mean_difference": -0.222, "mean_absolute_difference_as_percent_of_the_mean_size": 11.3, "mean_absolute_difference_in_changes_between_members_as_percent_of_their_mean_size": null}}}, {"quantity": "the reaction energy, in eV", "methods_and_checks": ["Plane-wave PAW DFT on slabs in the DFT code, with no zero-point terms. A learned potential proposed the structures, r²SCAN+rVV10 converged them, and any other method is a single point on those. This sort of step missed our check against measurements. Against 6 measured barriers to the desorption of H₂ from Si, Ge and diamond, and of HCl and HBr from Ge, with zero-point terms added and the lowest of our mechanisms for each, r²SCAN+rVV10 was off by 0.33 eV on average (15% of their mean size), and too high in 4. On the same structures the error was 0.34 eV (15%) in HSE06-D3(BJ), 0.43 eV (19%) in rev-vdW-DF2, 0.49 eV (21%) in RPBE. Of 8 differences over 0.3 eV between those cases, r²SCAN+rVV10 had the right sign in 8, and was off by 0.63 eV (39%) on average. Most of the references rest on desorption peaks with an assumed prefactor, and are uncertain by about 15%. The largest misses, on diamond, are each for one mechanism. RPBE has no dispersion term, so can put a state that dispersion binds, as it does a large adsorbed molecule, far too high. The methods' agreement is therefore also counted without it."], "members": [{"member": "strained by −3.0% in its plane", "note": "Its own record lists a doubt.", "r²SCAN+rVV10": 1.2, "HSE06-D3(BJ)": 1.17, "rev-vdW-DF2": 0.78, "RPBE": 0.64}, {"member": "strained by −1.5% in its plane", "note": "Its own record lists a doubt.", "r²SCAN+rVV10": 1.22, "HSE06-D3(BJ)": 1.19, "rev-vdW-DF2": 0.8, "RPBE": 0.66}, {"member": "none", "note": "Its own record lists a doubt.", "r²SCAN+rVV10": 1.23, "HSE06-D3(BJ)": 1.2, "rev-vdW-DF2": 0.82, "RPBE": 0.68}, {"member": "strained by +1.5% in its plane", "r²SCAN+rVV10": 1.25, "HSE06-D3(BJ)": 1.21, "rev-vdW-DF2": 0.83, "RPBE": 0.7}], "agreement": {"margin": 0.03, "all methods but RPBE": {"on_each_member's_sign": {"agree": 4, "disagree": 0}, "on_each_pair's_order": {"agree": 1, "disagree": 0, "too_close_to_tell": 5}}, "all methods": {"on_each_member's_sign": {"agree": 4, "disagree": 0}, "on_each_pair's_order": {"agree": 1, "disagree": 0, "too_close_to_tell": 5}}, "HSE06-D3(BJ) against r²SCAN+rVV10": {"on_each_member's_sign": {"agree": 4, "disagree": 0}, "on_each_pair's_order": {"agree": 1, "disagree": 0, "too_close_to_tell": 5}, "mean_difference": -0.0325, "mean_absolute_difference_as_percent_of_the_mean_size": 2.7, "mean_absolute_difference_in_changes_between_members_as_percent_of_their_mean_size": null}, "rev-vdW-DF2 against r²SCAN+rVV10": {"on_each_member's_sign": {"agree": 4, "disagree": 0}, "on_each_pair's_order": {"agree": 1, "disagree": 0, "too_close_to_tell": 5}, "mean_difference": -0.417, "mean_absolute_difference_as_percent_of_the_mean_size": 34.1, "mean_absolute_difference_in_changes_between_members_as_percent_of_their_mean_size": null}, "RPBE against r²SCAN+rVV10": {"on_each_member's_sign": {"agree": 4, "disagree": 0}, "on_each_pair's_order": {"agree": 1, "disagree": 0, "too_close_to_tell": 5}, "mean_difference": -0.555, "mean_absolute_difference_as_percent_of_the_mean_size": 45.3, "mean_absolute_difference_in_changes_between_members_as_percent_of_their_mean_size": null}}}]}